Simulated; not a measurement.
{"formula": "Ba4Bi2O", "space_group": "I4mm", "property": "point defect", "of": {"defect": "Bi vacancy", "site": ["Bi", "2a", 0, 0, 0.5276]}, "method": {"name": "r²SCAN+rVV10 supercell at one k-point, searched from several starting structures in PBEsol, relaxed in VASP, given its energies by single points in our DFT code, corrected for its size, and set against HSE06's band edges", "program": "VASP 6.6.1 for the supercells' structures, with our DFT code for their energies, our DFT code for the band edges and the permittivity, and pydefect 0.10.1 for the correction", "known_error": "Seven anion vacancies' levels were 0.6 eV from measured ones on average; formation energies were 0.5 eV off for Schottky and Frenkel pairs, nearly all in halides, and a like calculation of neutral oxygen vacancies was 0.8 eV off. All those tests but the oxygen vacancies' had VASP's energies for the supercells, and not our DFT code's. The cells weren't relaxed again in our DFT code, which would usually change the energies only slightly. A capture's relaxation and emission peak are more sensitive to that."}, "notes": ["Charges from +3 to −3 were calculated, in a supercell of 56 atoms whose images lie 10.5 Å apart. There, at one mean-value k-point, away from Γ, VASP relaxed 18 defect structures with PBEsol, and then, with r²SCAN+rVV10, the best at each charge that the defect held. A relaxation stops, often at its first step in the second functional, once it is predicted to gain under 4 meV more in the first or 8 meV in the second, and that gain is counted. One that runs out of steps may have up to 50 meV left. The size correction (after Kumagai and Oba) uses a static permittivity of 19 to 24 by axis. Of two sites it is on the one that is lowest at a charge of +3, by 0.29 eV in PBEsol. Its other charges were started only there, and on another site its levels may differ.", "The remaining notes are on the crystal's structure and ground state.", "The ground state's two gaps alone don't show whether spin–orbit coupling has inverted the bands.", "Without spin–orbit coupling, the gap in r²SCAN+rVV10 of a compound of Pb, Bi or Po can be far wider than the real one, as it is in PbTe and Bi₂Te₃.", "With spin–orbit coupling a gap in r²SCAN+rVV10 is usually too narrow, unless the bands are inverted, so it needn't be nearer the real one than the gap without."], "caution": "Some of these results are doubtful; see the notes after them.", "structure": {"cell": {"a": 5.26, "c": 18.766}, "sites": [["Ba", "2a", 0, 0, 0], ["Ba", "2a", 0, 0, 0.3436], ["Ba", "4b", 0, 0.5, 0.1632], ["Bi", "2a", 0, 0, 0.5276], ["Bi", "2a", 0, 0, 0.8023], ["O", "2a", 0, 0, 0.144]], "relaxed_in": "r²SCAN+rVV10", "starting_structure": "a calculated one from the Materials Project"}, "values": {"host_band_gap_eV": 1.07, "stable_charges": [2, 1, 0], "transition_levels": [{"charges": "+2/+1", "above_valence_band_eV": 0.7, "below_conduction_band_eV": 0.37}, {"charges": "+1/0", "above_valence_band_eV": 1.06, "below_conduction_band_eV": 0.01, "kind": "shallow donor"}], "formation_energy_with_fermi_level_at_valence_band_top_eV": {"+3": -0.67, "+2": -1.18, "+1": -0.49, "0": 0.58}, "formation_energy_with_fermi_level_in_mid_gap_eV": -0.11, "growth_for_these_energies": {"favours_the_defect": "most", "chemical_potentials_from_elements_at_0_K_eV": {"Bi": -3.22}, "in_equilibrium_with": ["elemental Ba", "solid BaO from the Materials Project"]}, "opposite_growth": {"chemical_potentials_from_elements_at_0_K_eV": {"Bi": -0.4}, "in_equilibrium_with": ["solid Ba₁₁Bi₁₀ (structure by analogy)", "solid Ba₂BiO from our own calculations"], "adds_to_formation_energy_eV": 2.83}, "unpaired_electrons": {"+2": 1, "+1": 0}, "capture_of_a_carrier": {"charge_before": 1, "captures": "hole", "zero_phonon_line_eV": 0.7, "relaxation_energy_eV": null, "mean_phonon_energy_meV": null, "huang_rhys_factor": null, "classical_barrier_to_nonradiative_capture_eV": null, "emission_peak_if_radiative_eV": null, "emission_width_at_300_K_eV": null}}, "ground_state": {"method": "r²SCAN+rVV10", "program": "our DFT code", "energy_above_hull_meV_per_atom": 0, "magnetic_order": "none"}, "notes_on_the_results": {"notes": ["Aligned by the mean electrostatic potential, HSE06's valence-band top lies 0.18 eV below r²SCAN+rVV10's, and its conduction-band bottom 0.12 eV above r²SCAN+rVV10's, whose gap is 0.78 eV with the supercell's settings. These values leave out spin–orbit coupling, which narrows the ground state's gap by 0.52 eV. Unless it is said below, a deep level stays put while those edges move, so its depth changes by that edge's shift.", "The formation energies and levels are from single points in our DFT code with r²SCAN+rVV10, at the same k-point, on the structures that VASP relaxed: the perfect cell's and the defect's at charges of +3, +2, +1, 0, −1 and −2. The elements' energies are our DFT code's too, as the chemical potentials are. The structures, the spins, the orbitals that decide which states count, the band masses and the relaxation that follows a capture are VASP's. So are r²SCAN's own gap and band edges above.", "The level (+1/0) is shallow: no deeper state of its electron was found by a search that began in PBEsol, and a hydrogen-like model with a calculated band mass of 0.22 free-electron masses binds it by under 0.01 eV.", "At a charge of +2, with one unpaired electron, its 9 nearest Ba (at first 3.45 to 3.76 Å away) move by 0.1 to 0.3 Å outwards. At a charge of +1, its 9 nearest Ba (at first 3.45 to 3.76 Å away) move by up to 0.1 Å outwards and 0.1 Å inwards.", "At a charge of +1 the defect can capture a hole from the valence-band top, which frees 0.70 eV. The energy that the atoms then give to phonons is too sensitive to the small forces that were left on the initial structure, so it isn't given, and nor is what follows from it. Any error in HSE06's gap passes into these energies.", "With the Fermi level at the valence-band top, the formation energy is 2.17 eV at a charge of −1 and 3.85 eV at −2. By these runs those charges are never stable, and in a larger cell the defect may not keep them.", "O₂ is taken as no richer than at 1000 K and 1 bar, and all else is at 0 K. With the Fermi level less than 0.59 eV above the valence-band top its energy is below zero, so it would form until it had pushed the Fermi level back.", "At a charge of +3, where it isn't stable, the last carriers may be the band's own, which only so small a cell holds near the defect."]}, "run_times": {"this_property": ["Our DFT code, r²SCAN single point, 2 runs (7 atoms): 6 s (36 k-points) and 18 s (147 k-points) on 4 vCPUs (Intel Xeon).", "Our DFT code, r²SCAN single point with band energies, 2 runs (7 atoms, 100 k-points): 8 s (bands at 3 k-points) and 15 s (bands at 59 k-points) on 4 vCPUs.", "Our DFT code, HSE06 single point with band energies (7 atoms, 75 k-points, bands at 1 k-point): 65 s on 16 vCPUs (AMD EPYC).", "Our DFT code, r²SCAN single point with band energies (7 atoms, 64 k-points, bands at 4 k-points): 9 s on 4 vCPUs (AMD EPYC).", "Our DFT code, r²SCAN DFPT Γ-point phonons, permittivity and Born charges with their ground state (7 atoms, 100 k-points, 600-point k-mesh for the density and further k-points of its own for the field's response): 52 s on 16 vCPUs (AMD EPYC).", "pydefect, finite-size charge corrections, 23 runs: 2 to 5 s each on 4 vCPUs, summing to 60 s.", "Our DFT code, r²SCAN+rVV10 single point, 7 runs (1 k-point): from 46 s (56 atoms) to 4.3 min (55 atoms, spin-polarised, charged cell) on 4 vCPUs (Intel Xeon), summing to 13 min.", "Our DFT code, r²SCAN+rVV10 single point with band energies (7 atoms, 64 k-points, bands at 4 k-points): 18 s on 4 vCPUs (Intel Xeon).", "Its runs, timed or not, include those on the perfect crystal, and any on an element, but not those behind its hull of competing phases."]}}